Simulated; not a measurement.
{"formula": "Nb6Si5", "space_group": "Ibam", "property": "relaxed structure and formation energy", "method": {"name": "r²SCAN", "program": "dft", "known_error": "On alloys and other crystals with few anions or none in our tests, it missed measured formation enthalpies by 0.05 eV per atom and volumes by 1.5% on average. Its competing phases and elements may have used one too. Put on one zero, their energies agreed within 0.13 meV per atom in nine of ten, but about one magnetic run in fifty ended in another state."}, "notes": ["A learned potential took the relaxation's first steps, and DFT finished it. No distortion of lower symmetry was looked for, except any that an order of spins or orbitals brings, so the crystal may be unstable against one.", "The hull is built from a list of measured and predicted phases of these elements, in the same method. Most of those were relaxed by a learned potential and then loosely by DFT, which in a few left the potential's cell as it was.", "In our tests the cohesive energies of 22 transition metals missed by 0.4 eV per atom on average, and a compound carries its elements' errors in proportion.", "The states at the Fermi level are averaged over about 0.1 eV.", "A label such as Nb1 counts that element's sites, in the structure's order.", "The formation energy is relative to bcc Nb and diamond Si.", "Our list of phases has no other structure of this formula, so none was compared."], "structure": {"cell": {"a": 7.928, "b": 16.785, "c": 5.195}, "sites": [["Nb", "8g", 0, 0.3098, 0.25], ["Nb", "8j", 0.1174, 0.1433, 0], ["Nb", "8j", 0.2476, 0.4366, 0], ["Si", "4a", 0, 0, 0.25], ["Si", "8j", 0.0854, 0.5626, 0], ["Si", "8j", 0.2025, 0.7863, 0]], "relaxed_in": "r²SCAN", "before_relaxation": {"source": "a calculated one from the Open Quantum Materials Database", "space_group": "Ibam", "cell": {"a": 7.941, "b": 16.847, "c": 5.23}, "sites": [["Nb", "8g", 0, 0.3098, 0.25], ["Nb", "8j", 0.1171, 0.1433, 0], ["Nb", "8j", 0.2476, 0.4366, 0], ["Si", "4a", 0, 0, 0.25], ["Si", "8j", 0.0865, 0.563, 0], ["Si", "8j", 0.2021, 0.7866, 0]]}}, "values": {"formation_energy_eV_per_atom": -0.631, "energy_above_hull_meV_per_atom": 52, "cohesive_energy_eV_per_atom": 6.26, "band_gap_eV": 0.0, "states_at_fermi_level_per_eV_per_atom": 0.51, "unenhanced_sommerfeld_coefficient_mJ_per_K2_per_mol_of_atoms": 1.19, "density_g_per_cm3": 6.71, "volume_Å3_per_atom": 15.71, "magnetic_order": "none", "dimensions_of_bonding": 3, "is_polar": false, "nearest_neighbours_Å": {"Nb–Si": 2.48, "Si–Si": 2.5}, "neighbours": {"Nb1": "6 Si (2 at 2.59, 2 at 2.62 and 2 at 2.72 Å) and 8 Nb (2 at 2.60 and 6 at 3.17 to 3.39 Å)", "Nb2": "7 Si at 2.72 to 2.93 Å and 9 Nb at 3.11 to 3.39 Å", "Nb3": "7 Si at 2.48 to 2.90 Å and 7 Nb at 3.11 to 3.36 Å", "Si1": "2 Si at 2.60 Å and 8 Nb (4 at 2.61 and 4 at 2.89 Å)", "Si2": "7 Nb at 2.48 to 2.90 Å and 3 Si (1 at 2.50 and 2 at 2.93 Å)", "Si3": "9 Nb at 2.55 to 2.93 Å and 2 Si at 2.97 Å"}, "lowest_mixture_of_other_formulas": [{"formula": "Nb5Si3", "space_group": "I4/mcm", "share_of_atoms": 0.727, "formation_energy_eV_per_atom": -0.738, "structure_is_from": "the Materials Project"}, {"formula": "NbSi2", "space_group": "P6_422", "share_of_atoms": 0.273, "formation_energy_eV_per_atom": -0.535, "structure_is_from": "the Materials Project"}], "energy_above_that_mixture_meV_per_atom": 52}, "notes_on_the_results": {"notes": ["The relaxed crystal is itself among the listed phases, one built by analogy with a form of V₆Si₅.", "No lower state came from starting with parallel or opposed spins."]}, "run_times": {"relaxation_and_ground_state": ["The learned potential PET-MAD, first guess at the structure, which DFT may not use (22 atoms): 15 s on 4 vCPUs (AMD EPYC).", "r²SCAN single point, 11 runs: from 10 s (22 atoms, 24 k-points, spin-polarised) to 1.7 min (44 atoms, 60 k-points, spin-polarised, light settings) on 4 vCPUs, summing to 8.2 min.", "r²SCAN relaxation (22 atoms, 135 k-points, 6 steps): 31 s on 4 vCPUs (Intel Xeon 6975P-C).", "r²SCAN single point with band energies (22 atoms, 135 k-points, bands at 136 k-points): 73 s on 4 vCPUs (Intel Xeon Platinum 8375C).", "Together these used 41 vCPU-minutes."]}}